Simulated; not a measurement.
{"formula": "CuNb2Te4", "space_group": "Pm", "property": "plasma frequency and Fermi velocity", "method": {"name": "r²SCAN", "program": "The DFT code and BoltzTraP2 26.3.1", "known_error": "In our tests on 28 metals, its plasma frequencies missed the measured ones by 13% in the median and were mostly too high, most of all in the magnets Fe and FeSn, at 1.7 and 2.6 times the measured."}, "notes": ["BoltzTraP2 interpolated the bands from 885 irreducible k-points. The sums over the Fermi surface are at 300 K, without spin–orbit coupling. The plasma frequency is Drude's, unscreened. All electrons are taken to have one mean free path λ, which isn't calculated. Correlations that make electrons heavier are left out."], "values": {"plasma_frequency_eV": 2.13, "rms_fermi_velocity_1e5_m_per_s": 3.11, "resistivity_times_mean_free_path_1e-16_ohm_m2": 37.0, "lowest_plasma_frequency_eV": 1.24, "highest_plasma_frequency_eV": 2.98, "resistivity_times_mean_free_path_along_best_axis_1e-16_ohm_m2": 20.9, "resistivity_times_mean_free_path_along_worst_axis_1e-16_ohm_m2": 90.7}, "structure": {"cell": {"a": 6.758, "b": 3.698, "c": 7.337, "beta": 107.8}, "sites": [["Cu", "1a", 0, 0, 0], ["Nb", "1a", 0.2182, 0, 0.4219], ["Nb", "1b", 0.5843, 0.5, 0.4101], ["Te", "1a", 0.402, 0, 0.1285], ["Te", "1a", 0.8988, 0, 0.6325], ["Te", "1b", 0.4102, 0.5, 0.7008], ["Te", "1b", 0.9022, 0.5, 0.2061]], "relaxed_in": "r²SCAN", "starting_structure": "a calculated one from the Materials Project"}, "ground_state": {"method": "r²SCAN", "program": "dft", "energy_above_hull_meV_per_atom": 33, "magnetic_order": "none"}, "notes_on_the_results": {"notes": ["The plasma frequency is 2.98 eV along b, 1.77 at 7° from a and 1.24 at 7° from the normal to the ab plane, with a root mean square of 2.13. On their own k-mesh, these sums have 0.45 states per eV and atom at the Fermi level.", "The resistivity times λ is 20.9 × 10⁻¹⁶ Ω m² along b, 45.3 at 5° from a and 90.7 at 5° from the normal to the ab plane, with a harmonic mean of 37.0."]}, "run_times": {"this_property": ["r²SCAN single point with band energies, 5 runs (7 atoms, 270 k-points): from 13 s (bands at 125 k-points) to 30 s (bands at 885 k-points) on 16 vCPUs (AMD EPYC), summing to 1.7 min.", "BoltzTraP2, band interpolation and Boltzmann transport, 3 runs (7 atoms): from 3 s (4 bands, 125 irreducible k-points) to 7 s (5 bands, 885 irreducible k-points) on 4 vCPUs (AMD EPYC), summing to 13 s.", "Together these used 28 vCPU-minutes."]}}